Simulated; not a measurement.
{"formula": "K2LiCoF6", "space_group": "Immm", "property": "altermagnetism and spin splitting", "method": {"name": "r²SCAN+U (U = 2.3 eV on Co)", "program": "dft", "known_error": "Its classing of a given order agreed with a second analysis for all 137 antiferromagnets in our tests, so it is as sure as the calculated order and structure."}, "notes": ["These values belong to the calculated collinear order, which may well not be the real one, and another order would have others.", "The remaining notes are on the crystal's structure and ground state.", "In our tests on five chlorides and bromides, the gap in r²SCAN with a U was up to 1.5 eV too narrow. We have tested no fluoride, whose gap may be several eV too narrow.", "r²SCAN+U can choose the wrong magnetic order, or give one to a crystal that really has none.", "With a U, an order of the d orbitals can distort a crystal far more than it really does."], "structure": {"cell": {"a": 5.573, "b": 5.639, "c": 7.98}, "sites": [["K", "4i", 0, 0, 0.2506], ["Li", "2b", 0, 0.5, 0.5], ["Co", "2d", 0.5, 0, 0.5], ["F", "4j", 0.5, 0, 0.256], ["F", "8n", 0.2389, 0.2575, 0]], "relaxed_in": "r²SCAN+U (U = 2.3 eV on Co)", "starting_structure": "a calculated one from the Materials Project"}, "values": {"is_altermagnet": false, "largest_spin_moment_within_a_sphere_μB": 3.15}, "ground_state": {"method": "r²SCAN+U", "program": "dft", "energy_above_hull_meV_per_atom": 0, "magnetic_order": "antiferromagnetic"}, "notes_on_the_results": {"notes": ["In the calculated order, spins are parallel out to 5.57 Å, and opposed in 4/5 of the Co–Co pairs at 5.63 Å and in none at 7.93 Å. The real crystal's pattern can be another.", "It isn't an altermagnet, since a translation takes one spin's atoms to the other's, which makes the two spins' bands the same at every k-point. None of the orders that were searched is one.", "The remaining notes are on the crystal's structure and ground state.", "The crystal's structure is within 0.1 Å of space group Fm-3m.", "The crystal's relaxation began in space group Fm-3m with 10 atoms in the primitive cell, and didn't keep that symmetry."]}}